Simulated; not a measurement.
{"material": "amorphous Sr₀.₈Nb₀.₂O₁.₃ on GaN", "family": "amorphous insulators on GaN and silicon carbide", "design": {"channel": "GaN", "host": "Sr", "guest": "Nb", "share": 0.2, "nitrogen": 0}, "what": "one cell of amorphous Sr₀.₈Nb₀.₂O₁.₃", "formula": "Nb8Sr32O52", "method": "Quenched from the melt with the learned potential PET-MAD, which also gave the vibrations, and relaxed with its cell in r²SCAN (our DFT code). The gap with vibrations is from one snapshot, so its difference from the gap at rest is noisy. A gap is at Γ. It passes over one filled level for every 20 anions, and up to as many empty ones that are spread over fewer than ten atoms. Our DFT code is version 0.2.0, and VASP is version 6.6.1, in our patched build r10. PET-MAD gives forces in two ways, as the gradient of its energy and by a quicker direct prediction, which needn't agree with it. This cell was quenched with the gradient, and the glasses in the method's own check against measurements with the direct forces. The optical permittivity is from r²SCAN in VASP.", "check_against_measurements": {"summary": "Barriers for holes were compared with 18 photoemission values from three groups, mostly of simple oxides on GaN. A change of insulator within one group's values was 0.63 eV off, against 1.03 eV for predicting no change, but among the metal oxides alone it was hardly better than predicting no change. Barriers for electrons failed the same check (1.6 eV off, no better than no change), and oxynitrides, the interface's own dipole and the other properties are unchecked.", "properties": {"barrier for holes": {"bar": "missed, with an error in a change of 0.63 eV, where 0.5 was allowed and predicting no change gives 1.03", "least_change_taken_as_resolved": "0.65 eV"}}, "failed": {"barrier for electrons": "an error in a change of 1.63 eV, against a bar of 0.50 and 1.60 for predicting no change"}}, "known_limit": "Against 12 measured cases on GaN and SiC, ten of this method's conduction edges were within about 0.8 eV, as often high as low. MgO's was about 3 eV too low, and that of an oxide of Al and Ti 1.5 eV too high. So a change in the barrier for electrons between insulators was no better than predicting none.", "caveats": ["By our own rule, a cell is partly crystallised if its cations' strongest Bragg peak is over half a perfect crystal's. Glassy ones have 0.15 to 0.4 of it, and some lie between.", "The hybrid's gaps of these glasses can miss those of real films by about 2 eV either way. Silica's is 9.9 eV against a measured 8.9 (Afanas'ev and Stesmans, 2000), and MgO's barriers on GaN are 2.3 eV for holes and 0.1 for electrons, against a measured 1.2 and 2.8 (Supardan and colleagues, 2019)."], "quench_ps": 13.8, "partly_crystallised": false, "density_g_cm3": 4.24, "optical_permittivity_zz": 3.251, "gap_ev": {"r2scan": 3.287, "hse06": 4.259, "dielectric_dependent_pbe0": 5.482, "dielectric_dependent_pbe0_with_vibrations": 5.111}, "cations": {"Nb": {"anions_around": 4.875, "median_bond_angstrom": 1.915}, "Sr": {"anions_around": 5.781, "median_bond_angstrom": 2.522}}, "largest_force_left_ev_angstrom": 0.037, "structure_from_learned_potential": {"lattice_angstrom": [[12.018, 0.0, 0.0], [0.0, 12.018, 0.0], [0.0, 0.0, 12.018]], "sites_fractional": [["Sr", 0.9934, 0.7089, 0.6472], ["Sr", 0.6792, 0.1098, 0.5126], ["Sr", 0.3653, 0.7987, 0.6034], ["Nb", 0.4224, 0.434, 0.3472], ["Sr", 0.6226, 0.9561, 0.2893], ["Nb", 0.0796, 0.457, 0.7576], ["Sr", 0.5235, 0.3607, 0.6019], ["Sr", 0.2649, 0.7149, 0.9023], ["O", 0.0518, 0.049, 0.7486], ["Nb", 0.3351, 0.2241, 0.0066], ["O", 0.5422, 0.7002, 0.6289], ["O", 0.6919, 0.6801, 0.3499], ["Sr", 0.332, 0.9511, 0.1843], ["Sr", 0.6005, 0.4889, 0.9737], ["O", 0.5708, 0.4362, 0.2912], ["O", 0.1621, 0.4928, 0.8982], ["O", 0.8067, 0.6746, 0.6063], ["Sr", 0.9199, 0.2947, 0.954], ["O", 0.1933, 0.7279, 0.507], ["Sr", 0.9568, 0.9456, 0.8904], ["Sr", 0.2699, 0.4767, 0.1116], ["O", 0.1745, 0.6675, 0.0998], ["Nb", 0.986, 0.368, 0.2522], ["O", 0.8131, 0.922, 0.2753], ["O", 0.4022, 0.1193, 0.095], ["Sr", 0.7022, 0.8262, 0.6918], ["Sr", 0.4409, 0.0368, 0.7708], ["O", 0.2028, 0.2721, 0.067], ["Sr", 0.7762, 0.5242, 0.754], ["Sr", 0.1757, 0.9315, 0.4632], ["O", 0.9704, 0.5678, 0.8062], ["Nb", 0.1065, 0.8227, 0.0926], ["O", 0.5384, 0.1674, 0.645], ["Sr", 0.4042, 0.1217, 0.4776], ["O", 0.7267, 0.3794, 0.6117], ["O", 0.9942, 0.3285, 0.7645], ["Sr", 0.0043, 0.5803, 0.0127], ["Sr", 0.7081, 0.2308, 0.7661], ["O", 0.9192, 0.4104, 0.1186], ["Sr", 0.8244, 0.7956, 0.1291], ["O", 0.5985, 0.0939, 0.8878], ["O", 0.6645, 0.6341, 0.0978], ["O", 0.8391, 0.1376, 0.6318], ["O", 0.2245, 0.8877, 0.0193], ["O", 0.6436, 0.6683, 0.8362], ["O", 0.7529, 0.3783, 0.8979], ["O", 0.4984, 0.8452, 0.176], ["O", 0.9488, 0.6587, 0.201], ["O", 0.8351, 0.1184, 0.925], ["O", 0.3182, 0.1817, 0.8573], ["Sr", 0.8149, 0.8118, 0.4387], ["Nb", 0.7085, 0.0519, 0.9852], ["O", 0.0255, 0.7678, 0.9604], ["Sr", 0.1864, 0.179, 0.6915], ["O", 0.0521, 0.1452, 0.5453], ["O", 0.3346, 0.6265, 0.7232], ["O", 0.4278, 0.3503, 0.9999], ["Sr", 0.2579, 0.5333, 0.5528], ["Sr", 0.9805, 0.0126, 0.278], ["O", 0.4611, 0.5144, 0.4838], ["O", 0.4324, 0.6112, 0.9369], ["Sr", 0.5607, 0.7804, 0.9929], ["O", 0.666, 0.9198, 0.5138], ["O", 0.1397, 0.8531, 0.2502], ["O", 0.3743, 0.3387, 0.2246], ["O", 0.8906, 0.4068, 0.3659], ["O", 0.3139, 0.9957, 0.6141], ["O", 0.3411, 0.5568, 0.2903], ["O", 0.8944, 0.9006, 0.7006], ["O", 0.6779, 0.0955, 0.1275], ["O", 0.5294, 0.4882, 0.7584], ["Sr", 0.7789, 0.5443, 0.2382], ["Sr", 0.6565, 0.5773, 0.509], ["O", 0.0573, 0.5123, 0.6097], ["O", 0.9778, 0.9376, 0.4927], ["O", 0.7348, 0.8995, 0.9681], ["Sr", 0.1297, 0.6542, 0.3069], ["O", 0.0138, 0.2174, 0.2584], ["Sr", 0.3473, 0.439, 0.8323], ["Sr", 0.92, 0.3234, 0.558], ["Sr", 0.2215, 0.2344, 0.2911], ["Nb", 0.4984, 0.649, 0.7698], ["O", 0.5595, 0.1326, 0.3575], ["O", 0.2724, 0.0543, 0.3433], ["O", 0.9905, 0.9343, 0.0954], ["O", 0.3533, 0.3244, 0.4484], ["Nb", 0.9582, 0.0348, 0.6228], ["O", 0.4499, 0.8119, 0.8084], ["O", 0.2175, 0.3868, 0.6973], ["Sr", 0.5507, 0.2383, 0.1972], ["Sr", 0.5269, 0.6655, 0.2475], ["O", 0.1238, 0.4366, 0.2672]]}, "structure_after_r2scan": {"lattice_angstrom": [[12.31, 0.241, 0.134], [0.241, 11.669, -0.154], [0.134, -0.154, 11.949]], "sites_fractional": [["Sr", 0.9706, 0.7241, 0.7366], ["Sr", 0.6642, 0.0911, 0.492], ["Sr", 0.4283, 0.8209, 0.5744], ["Nb", 0.4419, 0.4395, 0.3349], ["Sr", 0.6287, 0.994, 0.2285], ["Nb", 0.0859, 0.4525, 0.7573], ["Sr", 0.5539, 0.3986, 0.5899], ["Sr", 0.2549, 0.7264, 0.9069], ["O", 0.0741, 0.009, 0.728], ["Nb", 0.2737, 0.1914, 0.9772], ["O", 0.5472, 0.6351, 0.6198], ["O", 0.7316, 0.6819, 0.3446], ["Sr", 0.3113, 0.9354, 0.194], ["Sr", 0.5972, 0.4886, 0.9818], ["O", 0.5235, 0.4312, 0.1791], ["O", 0.1706, 0.4892, 0.8865], ["O", 0.8073, 0.6851, 0.6434], ["Sr", 0.9188, 0.3059, 0.9436], ["O", 0.2677, 0.7455, 0.4775], ["Sr", 0.017, 0.9788, 0.9182], ["Sr", 0.331, 0.5189, 0.1008], ["O", 0.1993, 0.6743, 0.1043], ["Nb", 0.9733, 0.387, 0.2647], ["O", 0.7869, 0.9588, 0.3317], ["O", 0.3418, 0.1068, 0.0857], ["Sr", 0.6876, 0.8349, 0.7388], ["Sr", 0.4653, 0.0488, 0.7289], ["O", 0.1267, 0.2063, 0.0103], ["Sr", 0.7721, 0.5195, 0.7734], ["Sr", 0.1862, 0.94, 0.4742], ["O", 0.9567, 0.5237, 0.8422], ["Nb", 0.0816, 0.819, 0.1134], ["O", 0.5475, 0.198, 0.6279], ["Sr", 0.3903, 0.1706, 0.4506], ["O", 0.7524, 0.3837, 0.6167], ["O", 0.0095, 0.3128, 0.7402], ["Sr", 0.0328, 0.5684, 0.0241], ["Sr", 0.7098, 0.2275, 0.7496], ["O", 0.9046, 0.419, 0.1307], ["Sr", 0.8107, 0.7769, 0.1767], ["O", 0.6376, 0.045, 0.8426], ["O", 0.6578, 0.6405, 0.1156], ["O", 0.8315, 0.1172, 0.609], ["O", 0.1902, 0.9031, 0.0311], ["O", 0.6346, 0.6603, 0.8499], ["O", 0.7426, 0.364, 0.9003], ["O", 0.4947, 0.8557, 0.1908], ["O", 0.9912, 0.6979, 0.1793], ["O", 0.8555, 0.1105, 0.9287], ["O", 0.3126, 0.1602, 0.8287], ["Sr", 0.7858, 0.8249, 0.479], ["Nb", 0.7242, 0.0474, 0.9677], ["O", 0.043, 0.7632, 0.9462], ["Sr", 0.1801, 0.1669, 0.6727], ["O", 0.042, 0.1159, 0.5343], ["O", 0.3428, 0.6149, 0.7375], ["O", 0.3424, 0.3281, 0.0064], ["Sr", 0.2652, 0.5586, 0.5653], ["Sr", 0.969, 0.0152, 0.314], ["O", 0.5835, 0.4764, 0.3913], ["O", 0.4266, 0.6153, 0.9528], ["Sr", 0.5535, 0.7781, 0.0059], ["O", 0.6113, 0.9116, 0.5677], ["O", 0.1324, 0.8627, 0.2632], ["O", 0.3581, 0.3181, 0.2763], ["O", 0.8798, 0.4369, 0.3809], ["O", 0.332, 0.0211, 0.5874], ["O", 0.3652, 0.5744, 0.3025], ["O", 0.8771, 0.9184, 0.738], ["O", 0.6569, 0.135, 0.0797], ["O", 0.5297, 0.4684, 0.7828], ["Sr", 0.7173, 0.488, 0.2307], ["Sr", 0.7423, 0.5575, 0.5021], ["O", 0.0789, 0.5649, 0.6478], ["O", 0.9736, 0.8955, 0.5151], ["O", 0.7216, 0.9014, 0.0261], ["Sr", 0.1651, 0.6625, 0.3122], ["O", 0.9958, 0.2313, 0.2845], ["Sr", 0.3477, 0.4127, 0.8171], ["Sr", 0.9221, 0.2913, 0.549], ["Sr", 0.1954, 0.2236, 0.2372], ["Nb", 0.4965, 0.6369, 0.7696], ["O", 0.548, 0.146, 0.3342], ["O", 0.2561, 0.0738, 0.3401], ["O", 0.9651, 0.9301, 0.1195], ["O", 0.3912, 0.4028, 0.4813], ["Nb", 0.954, 0.0093, 0.6289], ["O", 0.4704, 0.8082, 0.7857], ["O", 0.2147, 0.3774, 0.6815], ["Sr", 0.4918, 0.229, 0.1521], ["Sr", 0.5442, 0.6913, 0.2857], ["O", 0.1103, 0.4464, 0.2617]]}, "run_times": ["r²SCAN and HSE06 on the channel's crystal in our DFT code (4 atoms): 11 s on 16 vCPUs (Intel Xeon).", "melt and quench of the insulator on the channel with PET-MAD, 10 runs (292 atoms): 1,254 to 6,199 s each on 16 vCPUs (AMD EPYC).", "r²SCAN relaxation of the stack in our DFT code, 10 runs (382 atoms): 748 to 1,547 s each on 16 vCPUs (Intel Xeon).", "melt, quench and vibrations of the glass with PET-MAD, on its energy's gradient, 6 runs (92 atoms): 2,412 to 2,816 s each on 4 vCPUs (AMD EPYC).", "r²SCAN relaxation of the glass in our DFT code, 6 runs (92 atoms): 139 to 816 s each on 16 vCPUs (AMD EPYC, Intel Xeon).", "levels of the glass in our DFT code, once with HSE06 and twice with dielectric-dependent PBE0, 6 runs (92 atoms): 208 to 724 s each on 16 vCPUs (AMD EPYC, Intel Xeon)."]}